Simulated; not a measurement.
{"formula": "GdAs", "space_group": "Fm-3m", "property": "relaxed structure and ground state", "method": {"name": "PBEsol", "program": "dft", "in_general": "The crystal is relaxed with density functional theory in a plane-wave PAW code, using PBEsol, a GGA functional, with spin. DFT starts from a learned potential's guess (PET-MAD or PET-OMat) where that lies near the starting structure, and from the starting structure too where the guess goes far. A few collinear magnetic orders are tried wherever a moment survives, and the relaxation keeps the starting symmetry unless such an order lowers it. All this is at 0 K, for perfectly ordered crystals, without zero-point energy, spin–orbit coupling, a Hubbard U or long-range dispersion forces."}, "caution": "Some of these results are doubtful; see the notes after them.", "values": {"volume_Å3_per_atom": 24.42, "density_g_per_cm3": 7.89, "formation_energy_eV_per_atom": -1.554, "band_gap_eV": 0.0, "magnetic_order": "ferromagnetic", "net_spin_moment_μB_per_formula_unit": 6.98, "largest_atomic_spin_moment_μB": 6.93}, "structure": {"cell": {"a": 5.802}, "sites": [["Gd", "4a", 0, 0, 0], ["As", "4b", 0.5, 0.5, 0.5]], "relaxed_in": "PBEsol", "starting_structure": "a measured one from the Crystallography Open Database", "before_relaxation": {"space_group": "Fm-3m", "cell": {"a": 5.854}, "sites": [["Gd", "4a", 0, 0, 0], ["As", "4b", 0.5, 0.5, 0.5]]}}, "measured": ["Measured at an unlisted temperature: a = 5.854 Å (Wyckoff, Crystal Structures, volume 1, 1963; COD 9008637). The relaxed volume is 2.6% smaller."], "notes_on_the_results": {"notes": ["Relaxed GdAs: space group Fm-3m, 2 atoms in the primitive cell, 24.42 Å³ per atom, 7.89 g/cm³", "Neighbours: Gd has 6 As at 2.90 Å [GdAs₆ octahedron]. As has 6 Gd at 2.90 Å.", "Formation energy: −1.554 eV per atom, from hcp Gd (space group P6_3/mmc, antiferromagnetic in PBEsol, unlike the real metal) and grey As (space group R-3m).", "Magnetism: undecided, since the lowest states are too close to rank with confidence. One has opposed spins and no net moment, and the results here are for another, which is ferromagnetic, with a net moment of 6.98 μB per formula unit (μ₀M = 1.666 T). The moments within atomic spheres, whose radii are about 0.4 of each atom's shortest bond and so grow with it, are Gd 6.93, As −0.06 μB.", "This is the lowest state found from four collinear starts. On the structure relaxed from parallel spins, rougher runs with fewer k-points give the states these energies in meV per Gd, by the share of Gd–Gd pairs that are opposed: parallel, 0; half at 4.10 Å and all at 5.80 Å, +2.6; 2/3 at 4.10 Å and none at 5.80 Å, +3.4; 2/3 at 4.10 Å and 1/3 at 5.80 Å, +4.9. With each relaxed and with the full k-points, the best other state lies 2.2 meV per Gd higher.", "Band gap (PBEsol): none, so it is a metal. Its electrons could fill whole bands, but these overlap the next by at least 1.24 eV. The density of states at the Fermi level, averaged over about 0.1 eV, is 0.10 per eV per atom. Its spin polarisation is 36%, in favour of the majority spin."]}, "run_times": {"this_calculation": ["PBEsol single point, 6 runs (spin-polarised): from 3 s (2 atoms, 6×6×6 k-mesh) to 10 s (8 atoms, 432 k-points, light settings) on 4 vCPUs (AMD EPYC), summing to 28 s.", "PBEsol relaxation, 2 runs (2 atoms, spin-polarised, 4 steps): 6 s (12×12×12 k-mesh) and 10 s (16×16×16 k-mesh) on 4 vCPUs (AMD EPYC).", "PBEsol relaxation (4 atoms, 2,048 k-points, spin-polarised, 4 steps): 12 s on 16 vCPUs (AMD EPYC).", "PBEsol single point with band energies (2 atoms, 16×16×16 k-mesh, bands at 145 k-points, spin-polarised): 9 s on 4 vCPUs (AMD EPYC).", "Together these used 6.7 vCPU-minutes."]}}